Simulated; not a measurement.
{"material": "amorphous In₆₆Si₂₂Ge₁₂ oxide", "nominal_atomic_percent": {"Ge": 4.49, "In": 24.72, "O": 62.55, "Si": 8.24}, "how_its_cells_were_made": "The learned potential PET-MAD-S 1.6 cooled 6 melts of about 97 atoms (starting temperature 3700 to 4000 K) at 82 to 88 K/ps, with its pressure corrected to DFT's, to 45% of their starting temperature, and then to 300 K in a few ps. VASP, in r²SCAN+rVV10 without spin, then relaxed each glass's atoms and volume at 0 K. Springs kept the hot anions from pairing. So fast a quench leaves more disorder than a real glass has, and the composition may really crystallise or unmix.", "cell": "Number 5 of 6. One cell's values scatter about the glass's.", "atoms_in_the_cell": {"Ge": 4, "In": 24, "O": 60, "Si": 8}, "structure": {"method": "A learned potential's quench, last relaxed in r²SCAN+rVV10 by our DFT code.", "cubic_cell_side_angstrom": 10.844, "positions_angstrom": {"Ge": [[10.11, 0.51, 2.52], [8.86, 6.59, 0.72], [9.09, 4.26, 2.75], [4.92, 8.6, 3.11]], "In": [[1.36, 2.95, 2.76], [7.78, 7.81, 3.61], [3.17, 2.7, 6.44], [9.67, 8.51, 8.5], [6.29, 5.32, 2.25], [1.26, 9.38, 0.3], [3.73, 5.38, 8.35], [3.78, 10.35, 8.25], [0.55, 8.1, 3.25], [2.31, 0.13, 4.96], [6.92, 4.38, 9.87], [0.94, 5.76, 0.4], [1.96, 2.82, 9.27], [8.46, 9.93, 0.25], [3.03, 5.63, 3.37], [2.83, 7.89, 5.51], [9.97, 5.2, 8.45], [7.04, 1.66, 1.22], [9.91, 9.9, 5.57], [3.88, 0.9, 2.27], [5.49, 10.75, 5.4], [9.74, 2.47, 10.46], [9.36, 2.54, 5.43], [0.9, 4.82, 5.63]], "O": [[4.8, 9.36, 9.68], [1.16, 9.26, 4.92], [1.25, 1.38, 6.45], [6.17, 8.0, 7.45], [3.53, 4.13, 10.03], [8.19, 1.1, 10.43], [8.04, 5.59, 3.32], [8.41, 0.15, 2.12], [4.39, 4.87, 1.74], [7.68, 9.16, 9.3], [4.13, 10.18, 3.59], [5.8, 2.0, 2.88], [9.58, 8.27, 4.33], [3.59, 9.72, 6.27], [9.95, 5.54, 1.69], [1.97, 1.07, 3.16], [8.34, 9.29, 6.86], [1.36, 6.52, 4.59], [6.78, 1.6, 5.41], [8.05, 3.05, 3.88], [6.35, 9.25, 4.17], [8.64, 3.73, 9.14], [10.27, 9.53, 10.22], [2.06, 4.19, 7.53], [5.44, 0.31, 0.81], [9.49, 1.23, 6.94], [3.33, 1.55, 8.34], [10.05, 0.76, 4.27], [5.86, 5.74, 8.7], [3.21, 2.51, 1.13], [2.01, 9.04, 9.09], [10.05, 4.26, 6.57], [1.2, 7.59, 1.38], [2.22, 6.42, 9.7], [0.08, 10.05, 7.43], [9.91, 6.64, 10.17], [8.48, 8.11, 1.51], [10.45, 3.77, 3.81], [10.68, 1.89, 1.54], [4.75, 4.08, 6.89], [7.26, 5.89, 0.44], [0.39, 4.03, 10.04], [6.64, 5.77, 6.17], [2.96, 7.14, 7.44], [4.01, 1.4, 5.18], [1.8, 4.76, 1.96], [5.73, 3.25, 0.26], [5.71, 4.04, 4.4], [4.12, 5.98, 5.2], [0.18, 9.94, 2.11], [3.34, 7.77, 3.43], [5.87, 7.03, 3.25], [0.35, 7.12, 7.92], [3.08, 10.29, 0.71], [0.34, 1.47, 9.04], [8.34, 3.44, 1.34], [2.37, 3.78, 4.57], [5.13, 8.64, 1.35], [8.37, 6.57, 8.01], [5.97, 10.57, 7.47]], "Si": [[6.99, 9.37, 7.82], [0.12, 0.85, 7.53], [5.3, 5.0, 5.66], [4.63, 9.81, 0.35], [6.5, 2.59, 4.21], [4.17, 3.68, 0.61], [1.82, 7.52, 8.57], [6.82, 6.54, 7.6]]}}, "density": {"method": "The volume that VASP's r²SCAN+rVV10 gave after the learned potential's quench.", "known_error": "It was 4% from the measured density (root mean square) in 45 oxide glasses and dense films.", "g_per_cm3": 5.51}, "thermal_conductivity": {"method": "Calculated by the harmonic theory of Allen and Feldman, in r²SCAN+rVV10 without spin, by our plane-wave PAW DFT code. That relaxed the cell's atoms again at its volume, to 0.003 eV/Å, and found its force constants by perturbation theory, at 500 eV and Γ. They were interpolated to 4×4×4 wavevectors, with the long-ranged forces of the Born charges. A mode's diffusivity sums its couplings to the others by the heat flux, and we gave that sum's delta function a Gaussian's standard deviation of 1.2 meV, which is four spacings of the lower half of the modes. The modes have Bose–Einstein statistics, and the structure is frozen at every temperature. Anharmonicity, the long free paths of sound waves, any electrons' heat and a film's interfaces are left out.", "known_error": "It usually reads low, and it failed its check on films. For about 55 bulk oxide glasses at room temperature, it gave a median 0.8 of the measured value, and 0.65 to 1.1 for eight in ten. About a quarter of those were measured as diffusivities, which we multiplied by our own heat capacities. For 19 oxide and nitride films the median was 0.8 too, but that range was 0.5 to 1.6, and it predicted the changes between one laboratory's films no better than assuming none. In–Zn and In–Ga–Zn oxides read 0.45 to 0.75, and no oxide of Hf or Zr could be checked. Other temperatures are nearly unchecked, and the cold values can be much lower still, as Si₃N₄'s was at 100 K.", "at_300_k_w_per_m_k": 0.603, "along_x_y_and_z_at_300_k_w_per_m_k": [0.593, 0.643, 0.574], "by_temperature_w_per_m_k": {"100 K": 0.35, "150 K": 0.454, "200 K": 0.523, "250 K": 0.57, "300 K": 0.603, "400 K": 0.644, "500 K": 0.667, "600 K": 0.682}}, "dielectric_response": {"method": "Perturbation theory in r²SCAN+rVV10 by our DFT code, on a shifted 2×2×2 mesh, with the ions' part from the harmonic modes at Γ. One soft mode can dominate that part in a cell.", "known_error": "These weren't themselves checked against measurements. In 356 oxide cells both constants were a median 2% above those of a method in VASP, whose static constant erred by about 25% against measured oxides. That one was 1.6 to 1.8 times too high for five of nine films with much La or Zr, and only 0.4 to 0.6 of the four highest measured constants, those of Nb₂O₅, SrTa₂O₆, LaLuO₃ and a bismuth borate.", "electronic_dielectric_constant": 3.59, "static_dielectric_constant": 11.0, "mean_born_charges_e": {"Ge": 3.38, "In": 3.22, "O": -1.95, "Si": 3.24}}, "run_times": ["r²SCAN+rVV10 relaxation, perturbation theory with a field and Allen–Feldman sums in our DFT code (96 atoms): 461 s on 16 vCPUs (AMD EPYC)."]}